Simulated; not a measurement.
{"formula": "Sr3CaGe2", "space_group": "Ibam", "property": "large polarons", "method": {"name": "r²SCAN, by Fröhlich's model and Feynman's solution of it, from the band masses, the Born charges and the vibrations at Γ", "program": "dft", "known_error": "In our tests on six simple semiconductors and halides, the electrons' coupling lay within 20% of the value that follows from measurements in five (listed by Devreese, arXiv:cond-mat/0004497) and was half of it in CuCl (whose measured phonon we took from memory), and holes, edges of d or f bands and compounds of Pb, Bi or Po weren't tested."}, "notes": ["Masses are in electron masses, at the polar phonons' energy from each band edge, and α is the Fröhlich coupling. The model leaves out short-range forces, which can trap a carrier whatever its α.", "Here k is in the reciprocal vectors of the cell that is given."], "caution": "Some of these results are doubtful; see the notes after them.", "structure": {"cell": {"a": 7.453, "b": 15.444, "c": 7.129}, "sites": [["Sr", "4a", 0, 0, 0.25], ["Sr", "8j", 0.1928, 0.3107, 0], ["Ca", "4b", 0.5, 0, 0.25], ["Ge", "8j", 0.2313, 0.6135, 0]], "relaxed_in": "r²SCAN", "starting_structure": "a calculated one from the Alexandria database"}, "values": {"electron_frohlich_coupling": null, "electron_polaron_binding_meV": null, "electron_polaron_mass_m_e": null, "hole_frohlich_coupling": null, "hole_polaron_binding_meV": null, "hole_polaron_mass_m_e": null, "mean_longitudinal_polar_phonon_meV": null}, "ground_state": {"method": "r²SCAN", "program": "dft", "energy_above_hull_meV_per_atom": 68, "magnetic_order": "none"}, "notes_on_the_results": {"notes": ["A polar vibration is so soft that the coupling depends on small errors in the forces. The lowest polar one lies at 34 cm⁻¹, and its kinetic energy is 71% Sr and 27% Ge. Adding (2.5 meV)² to the square of each vibration's energy changes the coupling by more than our limit of 8%.", "ε∞ is 12.05 and ε₀ is 36.0, and 1/ε∞ − 1/ε₀, as a mean over directions, is 0.0524. The longitudinal polar modes that screen most lie between 6 and 22 meV. One mean stands for them only roughly. Of all this, only ε∞ counts as a value.", "Electrons, at the zone-boundary point k = (0, 1, 0): the conductivity mass is 0.56, and α uses ⟨√m⟩² = 0.60, over 2 bands. Summed over the polar modes, α is 1.41, and with a mean phonon of 12 meV the length √(ħ/2mω) is 22.6 Å. The polaron is bound by 17.8 meV, and its mass is 0.75. With the band's anisotropy, the coupling is taken to add to the polaron's mass as α = 1.58 would in a round band. By direction and band, the masses run from about 0.12 to 1.2 or more, so one mass stands for them only roughly. None of these numbers for the electrons counts as a value, since they rest on that soft vibration.", "Holes, at Γ: the conductivity mass is 0.47, and α uses ⟨√m⟩² = 0.54. Summed over the polar modes, α is 1.24, and with a mean phonon of 13 meV the length √(ħ/2mω) is 23.6 Å. The polaron is bound by 16.0 meV, and its mass is 0.63. With the band's anisotropy, the coupling is taken to add to the polaron's mass as α = 1.62 would in a round band. By direction and band, the masses run from about 0.26 to 1.8 or more, so one mass stands for them only roughly. None of these numbers for the holes counts as a value, since they rest on that soft vibration.", "With so narrow a calculated gap, ε∞ and a light band's mass can be far off, and the polarons' values with them.", "The remaining notes are on the crystal's structure and ground state.", "At its size, the gap in r²SCAN is typically 20 to 40% too narrow, by our tests, and can be under half the real one."]}, "run_times": {"this_property": ["r²SCAN DFPT Γ-point phonons, permittivity and Born charges with their ground state (12 atoms, 96 k-points, 384-point k-mesh for the density and further k-points of its own for the field's response): 4.7 min on 16 vCPUs (Intel Xeon).", "r²SCAN DFPT Γ-point phonons with their ground state (12 atoms, 392 k-points): 3.4 min on 16 vCPUs (Intel Xeon).", "r²SCAN single point with band energies, 2 runs (12 atoms, 72 k-points, bands at 56 k-points): 16 to 18 s each on 16 vCPUs (Intel Xeon).", "r²SCAN single point with band energies (12 atoms, 72 k-points, bands at 8 k-points): 20 s on 4 vCPUs (Intel Xeon).", "Together these used 2.3 vCPU-hours."]}}